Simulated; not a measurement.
{"formula": "Sr2Fe(CN)2", "space_group": "Ibam", "property": "electric field gradients and quadrupole couplings", "method": {"name": "r²SCAN", "program": "dft", "known_error": "In our tests on 74 crystals, 83 quadrupole couplings of various elements lay typically 10% from the measured ones, and within 25% four times in five, though small ones can be far off."}, "notes": ["The gradients are for atoms at rest. Vzz is the tensor's principal value of largest size. A coupling is the size of eQVzz/h, for the isotope's tabulated quadrupole moment Q (Stone, IAEA, INDC(NDS)-0833, 2021).", "The remaining notes are on the crystal's structure and ground state.", "r²SCAN puts the magnetic metals Cr, Fe and Co too low in energy beside many of their compounds, so this crystal's energy above the hull may be too high."], "caution": "Some of these results are doubtful; see the notes after them.", "structure": {"cell": {"a": 7.563, "b": 10.379, "c": 5.093}, "sites": [["Sr", "8j", 0.1563, 0.35, 0], ["Fe", "4a", 0, 0, 0.25], ["C", "8j", 0.1577, 0.0717, 0], ["N", "8j", 0.1831, 0.6203, 0]], "relaxed_in": "r²SCAN", "starting_structure": "a calculated one, made by putting other elements into a structure from the Materials Project or the Crystallography Open Database and relaxing it with the learned potential PET-OMat"}, "values": {"sites": {"Sr": {"Vzz_1e21_V_per_m2": -3.32, "asymmetry": 0.94, "isotope": "87Sr", "quadrupole_coupling_size_MHz": 24.5, "highest_NQR_line_MHz": 3.78}, "Fe": {"Vzz_1e21_V_per_m2": -8.35, "asymmetry": 0.1}, "C": {"Vzz_1e21_V_per_m2": -3.18, "asymmetry": 0.86}, "N": {"Vzz_1e21_V_per_m2": -1.77, "asymmetry": 0.75, "Vzz_axis": "along c", "isotope": "14N", "quadrupole_coupling_size_MHz": 0.875, "highest_NQR_line_MHz": 0.82}}}, "ground_state": {"method": "r²SCAN", "program": "dft", "energy_above_hull_meV_per_atom": 8, "magnetic_order": "none"}, "notes_on_the_results": {"notes": ["By Löwdin's projections, N's p orbital along the axis of Vzz holds 1.42 electrons, and the two across it 1.33 each on average. These counts move charge from anions to cations, so they compare only between sites with like neighbours, and to about 0.03 electron. In our tests an imbalance of under 0.2 electron followed the gradient poorly.", "Where the asymmetry is near 1, Vzz's sign and axis say little.", "The remaining notes are on the crystal's structure and ground state.", "At its size, the gap in r²SCAN is typically 20 to 40% too narrow, by our tests, and can be under half the real one."]}, "run_times": {"this_property": ["r²SCAN single point with electric field gradients (14 atoms, 192 k-points): 12 s on 4 vCPUs (AMD EPYC).", "r²SCAN single point (14 atoms, 192 k-points): 17 s on 4 vCPUs (AMD EPYC).", "Together these used 1.9 vCPU-minutes."]}}